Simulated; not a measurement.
{"formula": "La8RuAg2C", "space_group": "P-1", "property": "relaxed structure and formation energy", "method": {"name": "r²SCAN", "program": "dft", "known_error": "On alloys and other crystals with few anions or none in our tests, it missed measured formation enthalpies by 0.05 eV per atom and volumes by 1.5% on average. Its competing phases and elements may have used any of our builds. Put on one zero, their energies agreed within 0.13 meV per atom in nine of ten, but about one magnetic run in fifty ended in another state."}, "notes": ["The hull is built from a list of measured and predicted phases of these elements, in the same method. Most of those were relaxed by a learned potential and then loosely by DFT, which in a few left the potential's cell as it was.", "In our tests the cohesive energies of 22 transition metals missed by 0.4 eV per atom on average, and a compound carries its elements' errors in proportion.", "The states at the Fermi level are averaged over about 0.1 eV.", "A label such as La1 counts that element's sites, in the structure's order.", "Our list of phases has no other structure of this formula, so none was compared.", "r²SCAN can give a metal moments that are too large, or that the real one lacks, and can choose the wrong order."], "caution": "Some of these results are doubtful; see the notes after them.", "values": {"formation_energy_eV_per_atom": -0.193, "energy_above_hull_meV_per_atom": 53, "cohesive_energy_eV_per_atom": 4.45, "band_gap_eV": 0.0, "states_at_fermi_level_per_eV_per_atom": 0.88, "unenhanced_sommerfeld_coefficient_mJ_per_K2_per_mol_of_atoms": 2.08, "density_g_per_cm3": 6.46, "volume_Å3_per_atom": 30.83, "magnetic_order": "ferromagnetic", "kind_of_order_is_decided_in_this_method": false, "net_moment_μB_per_formula_unit": 0.92, "dimensions_of_bonding": 3, "is_polar": false, "nearest_neighbours_Å": {"La–C": 2.62, "La–Ru": 2.77, "La–Ag": 3.24}, "neighbours": {"La1": "1 C at 2.62 Å, 2 Ag at 3.29 and 3.31 Å and 10 La at 3.68 to 3.98 Å", "La2": "1 Ru at 2.83 Å, 2 Ag at 3.24 and 3.27 Å and 10 La at 3.72 to 4.04 Å", "La3 and La4": "1 C at 2.64 to 2.66 Å, 1 Ru at 2.77 to 2.79 Å (C–La–Ru 92 to 93°), 2 Ag at 3.34 to 3.53 Å and 9 La at 3.68 to 4.10 Å", "Ru": "6 La (2 at 2.77, 2 at 2.79 and 2 at 2.83 Å) [octahedron, angles 85 to 95°]", "Ag": "8 La at 3.24 to 3.53 Å and 1 Ag at 3.78 Å", "C": "6 La (2 at 2.62, 2 at 2.64 and 2 at 2.66 Å) [CLa₆ octahedron]"}, "lowest_mixture_of_other_formulas": [{"formula": "La4Ru", "space_group": "I4_1/amd", "share_of_atoms": 0.417, "formation_energy_eV_per_atom": -0.244, "structure_is_from": "Alexandria"}, {"formula": "LaAg", "space_group": "Pnma", "share_of_atoms": 0.333, "formation_energy_eV_per_atom": -0.268, "structure_is_by_analogy": true}, {"formula": "La2C", "space_group": "R-3m", "share_of_atoms": 0.25, "formation_energy_eV_per_atom": -0.223, "structure_is_by_analogy": true}], "energy_above_that_mixture_meV_per_atom": 53}, "structure": {"cell": {"a": 6.918, "b": 7.432, "c": 7.843, "alpha": 105.42, "beta": 106.38, "gamma": 92.46}, "sites": [["La", "2i", 0.1748, 0.6926, 0.4704], ["La", "2i", 0.1809, 0.6624, 0.9575], ["La", "2i", 0.253, 0.1491, 0.8375], ["La", "2i", 0.2523, 0.1518, 0.3603], ["Ru", "1a", 0, 0, 0], ["Ag", "2i", 0.4994, 0.4999, 0.259], ["C", "1b", 0, 0, 0.5]], "relaxed_in": "r²SCAN", "before_relaxation": {"source": "a calculated one from the Alexandria database", "space_group": "P-1", "cell": {"a": 6.945, "b": 7.413, "c": 7.852, "alpha": 105.42, "beta": 106.49, "gamma": 92.27}, "sites": [["La", "2i", 0.1713, 0.693, 0.4691], ["La", "2i", 0.1804, 0.663, 0.9583], ["La", "2i", 0.2553, 0.1449, 0.8359], ["La", "2i", 0.255, 0.1465, 0.3623], ["Ru", "1a", 0, 0, 0], ["Ag", "2i", 0.4992, 0.4988, 0.2598], ["C", "1b", 0, 0, 0.5]]}}, "notes_on_the_results": {"notes": ["DFT reaches this structure both by itself and after a learned potential has taken the relaxation's first steps. No distortion of lower symmetry was looked for, except any that an order of spins or orbitals brings, so the crystal may be unstable against one.", "A rougher run with slight opposed spins ended close enough in energy to parallel spins that those may not be the lowest, so the kind of order isn't decided.", "The formation energy is relative to double hcp La, hcp Ru, fcc Ag and graphite."]}, "run_times": {"relaxation_and_ground_state": ["The learned potential PET-MAD, first guess at the structure, which DFT may not use (12 atoms): 16 s on 4 vCPUs (AMD EPYC).", "r²SCAN single point, 14 runs (12 atoms): from 11 s (96 k-points, light settings) to 94 s (96 k-points, spin-polarised, light settings) on 16 vCPUs, summing to 8.8 min.", "r²SCAN relaxation, 3 runs (12 atoms): from 27 s (120 k-points, 6 steps) to 2.4 min (120 k-points, spin-polarised, 7 steps) on 16 vCPUs, summing to 3.5 min.", "r²SCAN single point with band energies (12 atoms, 245 k-points, bands at 364 k-points, spin-polarised): 1.7 min on 16 vCPUs (AMD EPYC).", "Together these used 3.8 vCPU-hours."]}}